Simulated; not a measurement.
{"formula": "Ag2MnP2S6", "space_group": "C2/c", "property": "lattice thermal conductivity", "of": {"temperature_K": 600}, "method": {"name": "the phonons' Boltzmann equation with three-phonon, four-phonon and isotope scattering but none by spins, and wave-like tunnelling between branches, on forces from r²SCAN+rVV10", "program": "The DFT code, phono3py 4.13 and FourPhonon 1.3, with our own scripts for the force constants", "known_error": "In our tests near 300 K, some in PBEsol, crystals that were too anharmonic for this method or had imaginary modes came out at 0.3 to 4 times the measured value."}, "notes": ["The crystal is taken as perfectly ordered, and any mixing of its elements on one kind of site, as in a solid solution, would usually lower the conductivity, and greatly if their masses differ widely.", "The forces are those of the antiferromagnetic state that was calculated, at 0 K. Heat that the spins carry is left out, and so is their scattering of phonons. That scattering would lower the lattice's part, above all where the spins are disordered. In our test at 300 K, MnF₂, MnO and MnTe, and NiO and Fe₂O₃ with a U, came out at 0.7 to 1.4 times their measured conductivities, but Cr₂O₃ at 3.4 times.", "An element's sites are numbered in the order in which the structure lists them.", "Wavevectors q are in the reciprocal axes of the conventional cell.", "The remaining notes are on the crystal's structure and ground state.", "Without a U, the gap in r²SCAN+rVV10 of a compound with moments on an open d shell can be several times too narrow.", "r²SCAN+rVV10 can choose the wrong magnetic order, or give one to a crystal that really has none."], "caution": "Some of these results are doubtful; see the notes after them.", "values": {"conductivity_W_per_m_K": null}, "structure": {"cell": {"a": 6.319, "b": 10.925, "c": 13.271, "beta": 98.62}, "sites": [["Ag", "8f", 0.0413, 0.082, 0.3657], ["Mn", "4e", 0, 0.4176, 0.25], ["P", "8f", 0.0301, 0.2507, 0.8355], ["S", "8f", 0.064, 0.4179, 0.62], ["S", "8f", 0.1505, 0.1127, 0.6179], ["S", "8f", 0.1506, 0.2777, 0.1231]], "relaxed_in": "r²SCAN+rVV10", "starting_structure": "a guess, made by putting other elements into another crystal's structure, and relaxing or resizing it with learned potentials"}, "ground_state": {"method": "r²SCAN+rVV10", "program": "dft", "energy_above_hull_meV_per_atom": 0, "magnetic_order": "antiferromagnetic"}, "notes_on_the_results": {"notes": ["The conductivity isn't settled, since at 600 K the calculated widths of its phonons are on average 15.4% of their frequencies, counting none as over 100%, and we trust this perturbation theory only up to 8%. Without four-phonon scattering, whose calculated rates are unsure once they are so high, the mean width would be 5.4%. The fitted force constants give no imaginary phonon.", "Much of the heat would pass by tunnelling between modes, which this method overestimates in a crystal of weakly bound layers, chains or molecules. The solution itself came to 0.59 W/(m K), as a mean over directions. That and the figures below may be far off, and count as no values. In our tests, crystals that were too anharmonic mostly came out at 0.4 to 0.9 times their measured conductivities, but CuI at 4 times. The force constants were fitted to the forces in 36 randomly displaced supercells, with Born charges found by perturbation theory with PBEsol+U, on the crystal as relaxed in that, with a U of 3.9 eV on Mn.", "By direction, the solution came to 0.75 W/(m K) along a, 0.76 along b and 0.29 along c, and its principal values are 0.27, 0.75 and 0.76. The lowest lies 3° from the normal to a and b. The lowest isn't settled, since much of it is tunnelling between modes, which this method overestimates across weakly bound layers or chains.", "The heat capacity is 1.94 MJ/(m³ K). In displacements as large as classical thermal motion's, the cubic forces are 25% of the harmonic ones. The strongest bonds set that figure, which says little of a loosely held atom. Over all the modes, most of which carry little heat, the phonons' widths are on average 15.4% of their frequencies, and would be 5.4% without four-phonon scattering. Four-phonon collisions make 34% of the scattering of those that carry the heat.", "Half of the heat is carried by phonons below 41 cm⁻¹, and nine tenths below 122, in a spectrum that reaches 581 and whose widest gap runs from 443 to 539. Half is carried by free paths of over 8.1 nm, in modes that hold 0.66% of the heat capacity. Half is carried by phonons that are faster than 1.9 km/s, and half by those that live longer than 3.5 ps. These medians follow whichever modes still carry the heat, so more scattering can raise them.", "By frequency, in steps of 25 cm⁻¹ from zero, the shares of the heat are 9, 62, 10, 2, 6, 1, 1, 1 and 1%, with 5% above 225. By branch, counted from the lowest at each wavevector, the first 6 carry 5, 2, 26, 15, 10 and 10%, and the other 60 together 32%.", "These are the 8 modes with the largest shares of the heat on this mesh of 270 wavevectors, each with its number of equivalent wavevectors, its frequency, speed and lifetime, and their joint share: branch 3 at q = (1/9, 1/5, −1/3), ×4, 26 cm⁻¹, 2.4 km/s, 24 ps, 8.3%; branch 6 at q = (1/9, 1/5, 0), ×4, 44 cm⁻¹, 4.4 km/s, 3.4 ps, 3.4%; branch 3 at q = (0, 1/5, 1/3), ×4, 21 cm⁻¹, 1.6 km/s, 15 ps, 2.5%; branch 6 at q = (1/9, 1/5, 1/3), ×4, 45 cm⁻¹, 3.5 km/s, 4.7 ps, 2.4%; branch 5 at q = (1/9, 0, −1/3), ×2, 32 cm⁻¹, 3.8 km/s, 4.0 ps, 2.2%; branch 3 at q = (0, 2/5, 1/3), ×4, 34 cm⁻¹, 2.2 km/s, 9.7 ps, 2.1%; branch 1 at q = (0, 0, 1/3), ×2, 11 cm⁻¹, 1.2 km/s, 29 ps, 1.9%; branch 7 at q = (1/9, 0, 0), ×2, 38 cm⁻¹, 3.5 km/s, 6.8 ps, 1.7%. The modes nearest Γ also stand for the longer waves that the mesh misses, so their shares, and those of the lowest frequencies, depend on the mesh. The four-phonon rates are sampled at random, so the lifetime and share of a mode that is scattered mostly that way can be far off.", "It would be 102% higher without four-phonon scattering, the same with one isotope of each element, and the same by relaxation times, which treat every collision as resisting the flow. The rise without four-phonon scattering is more than those collisions' share suggests, partly since it rests on modes with little other scattering, which are sampled coarsely. Tunnelling between modes gives 39% of it, or 0.23 W/(m K), which is left out of the shares of the heat above. Our own correction for the longest sound waves, which phono3py's mesh samples poorly, gives 6% of the conductivity. In grains of 100 nm, whose walls scatter every phonon, it is 0.55 W/(m K), or 93% as much. That includes 0.23 W/(m K) of tunnelling, which was calculated again with the walls' scattering added to the modes' widths. Of the heat in those grains, tunnelling aside, half is carried below 44 cm⁻¹ and nine tenths below 127, and the lowest three branches carry 29%. Tunnelling isn't calculated again for the mean values without four-phonon scattering and with one isotope of each element, but is held at 0.23 W/(m K).", "By the fitted force constants, the lowest optical mode at Γ is 18 cm⁻¹, moving the atoms mostly along c, with 58% of its kinetic energy on Ag and 25% on S; and the lowest mode of the waves that double the cell, at q = (0, 0, 1/2), is 15 cm⁻¹, with 47% of its kinetic energy on Ag, 33% on S (11% on S2 and 11% on S3) and 11% on P. Under 40 cm⁻¹ the fit can be off by tens of cm⁻¹, and can hide a weak instability. A mode can be low because its atoms are heavy, so these shares needn't show which atom is held most loosely.", "At 600 K its phonons are strongly damped. Heat then also shifts their frequencies, which is left out, and can change the value by a third or more.", "A separate calculation of its harmonic spectrum, by frozen waves, found no imaginary mode at its own wavevectors."]}, "run_times": {"this_property": ["Drawing of randomly displaced supercells: 3 s on 4 vCPUs (AMD EPYC).", "r²SCAN+rVV10 single point, 40 runs (spin-polarised): from 29 s (132 atoms, 3 k-points) to 5.6 min (220 atoms, 2×2×2 k-mesh) on 16 vCPUs (AMD EPYC), summing to 56 min.", "PBEsol+U single point (44 atoms, 16 k-points, spin-polarised): 13 s on 16 vCPUs (AMD EPYC).", "PBEsol+U relaxation, 2 runs (44 atoms, spin-polarised): 40 s (54 k-points, 2 steps) and 70 s (16 k-points, 9 steps) on 16 vCPUs (AMD EPYC).", "PBEsol+U single point with band energies, 3 runs (44 atoms, 54 k-points, spin-polarised): from 37 s (bands at 10 k-points) to 67 s (bands at 63 k-points) on 16 vCPUs (AMD EPYC), summing to 2.4 min.", "PBEsol+U DFPT permittivity and Born charges with their ground state (44 atoms, 20 k-points, further k-points of its own for the field's response, spin-polarised): 7.1 min on 16 vCPUs (AMD EPYC).", "phono3py and FourPhonon, phonon Boltzmann transport with three-phonon scattering and randomly sampled four-phonon processes, after a fit of force constants to given forces (22 atoms, 270 three-phonon q-points): 6.0 min on 16 vCPUs (AMD EPYC).", "Together these used 20 vCPU-hours."]}}